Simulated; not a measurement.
{"formula": "RhCuZn6", "space_group": "Pmm2", "property": "plasma frequency and Fermi velocity", "method": {"name": "r²SCAN", "program": "The DFT code and BoltzTraP2 26.3.1", "known_error": "In our tests on 28 metals, its plasma frequencies missed the measured ones by 13% in the median and were mostly too high, most of all in the magnets Fe and FeSn, at 1.7 and 2.6 times the measured."}, "notes": ["BoltzTraP2 interpolated the bands from 330 irreducible k-points. The sums over the Fermi surface are at 300 K, without spin–orbit coupling. The plasma frequency is Drude's, unscreened. All electrons are taken to have one mean free path λ, which isn't calculated. Correlations that make electrons heavier are left out."], "values": {"plasma_frequency_eV": 6.3, "rms_fermi_velocity_1e5_m_per_s": 8.66, "resistivity_times_mean_free_path_1e-16_ohm_m2": 11.3, "lowest_plasma_frequency_eV": 4.78, "highest_plasma_frequency_eV": 7.95, "resistivity_times_mean_free_path_along_best_axis_1e-16_ohm_m2": 7.47, "resistivity_times_mean_free_path_along_worst_axis_1e-16_ohm_m2": 18.4}, "structure": {"cell": {"a": 4.262, "b": 5.283, "c": 4.738}, "sites": [["Rh", "1a", 0, 0, 0], ["Cu", "1d", 0.5, 0.5, 0.326], ["Zn", "1b", 0, 0.5, 0.0205], ["Zn", "1c", 0.5, 0, 0.3201], ["Zn", "2g", 0, 0.2476, 0.5035], ["Zn", "2h", 0.5, 0.2535, 0.8294]], "relaxed_in": "r²SCAN", "starting_structure": "a calculated one from the Open Quantum Materials Database"}, "ground_state": {"method": "r²SCAN", "program": "dft", "energy_above_hull_meV_per_atom": 32, "magnetic_order": "none"}, "notes_on_the_results": {"notes": ["The plasma frequency is 7.95 eV along a, 5.75 along c and 4.78 along b, with a root mean square of 6.30. On their own k-mesh, these sums have 0.27 states per eV and atom at the Fermi level.", "The resistivity times λ is 7.47 × 10⁻¹⁶ Ω m² along a, 12.8 along c and 18.4 along b, with a harmonic mean of 11.3."]}, "run_times": {"this_property": ["r²SCAN single point with band energies (8 atoms, 420 k-points, bands at 128 k-points): 24 s on 4 vCPUs (AMD EPYC).", "r²SCAN single point with band energies, 2 runs (8 atoms, 420 k-points): 14 s (bands at 330 k-points) and 15 s (bands at 320 k-points) on 16 vCPUs (AMD EPYC).", "BoltzTraP2, band interpolation and Boltzmann transport, 2 runs (8 atoms, 4 bands): 11 s (330 irreducible k-points) and 12 s (128 irreducible k-points) on 4 vCPUs (Intel Xeon).", "Together these used 11 vCPU-minutes."]}}